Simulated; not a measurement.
{"formula": "Cu2CdGeSe2S2", "space_group": "Fmm2", "property": "point defect", "of": {"defect": "Li on Cd's site"}, "method": {"name": "HSE06 supercell at one k-point, with the atoms held where r²SCAN left them after a search in PBEsol, and corrected for its size", "program": "VASP 6.6.1, with our DFT code for the band gap and the permittivities, and pydefect 0.10.1 for the correction"}, "notes": ["Charges from +1 to −1 were calculated, in a supercell of 48 atoms whose images lie 10.4 Å apart. There, at one mean-value k-point, away from Γ, VASP relaxed eight defect structures with PBEsol, and then, with r²SCAN, the best at each charge that the defect held. A relaxation stops, often at its first step in the second functional, once it is predicted to gain under 4 meV more in the first or 8 meV in the second, and that gain is counted. One that runs out of steps may have up to 50 meV left. The size correction (after Kumagai and Oba) uses a static permittivity of 11.3 to 11.8 by axis, from our DFT code's perturbation theory with r²SCAN. That functional gives this crystal a direct gap of only 0.48 eV, so the permittivity is a rough one, from a coarse k-mesh that avoids the points of high symmetry.", "Only the nearest neighbours are listed, so longer bonds may be left out.", "A shallow level's depth isn't the hybrid's own, since the model takes its mass and permittivity from the study in r²SCAN.", "The remaining notes are on the crystal's structure and ground state.", "r²SCAN puts Cu's and Ag's filled d levels too high, so such a compound's gap is typically 0.6 to 1.1 eV too narrow, and can close."], "caution": "Some of these results are doubtful; see the notes after them.", "structure": {"cell": {"a": 7.944, "b": 7.976, "c": 10.792}, "sites": [["Cu", "8b", 0.25, 0.25, 0], ["Cd", "4a", 0, 0, 0.228], ["Ge", "4a", 0, 0, 0.7329], ["Se", "8c", 0, 0.2324, 0.8714], ["S", "8d", 0.2248, 0, 0.6024]], "relaxed_in": "r²SCAN", "starting_structure": "a calculated one from the Open Quantum Materials Database"}, "values": {"host_band_gap_eV": 1.22, "stable_charges": [0, -1], "transition_levels": [{"charges": "0/-1", "above_valence_band_eV": 0.05, "below_conduction_band_eV": 1.17, "kind": "shallow acceptor"}]}, "ground_state": {"method": "r²SCAN", "program": "our DFT code", "energy_above_hull_meV_per_atom": 16, "magnetic_order": "none"}, "notes_on_the_results": {"notes": ["VASP then ran HSE06 on two of the defect's structures and on the perfect cell, with the atoms held. Those are the states that were stable in r²SCAN or might become so, and the hybrid hasn't tested any other charge. The valence-band top is the perfect cell's highest level, moved by r²SCAN's step from its k-point to the true top, and the gap of 1.2 eV is HSE06's by our DFT code.", "As the Fermi level rises through the gap, the defect's charge goes from 0 to −1. (0/−1) is shallow: no deeper state of its hole was found, and a hydrogen-like model with a calculated band mass of 0.51 free-electron masses binds it by roughly 0.052 eV. No positive state was found to be stable in the gap.", "Counting from the valence-band top, the study from r²SCAN's energies, in the same gap, has (0/−1) shallow, about 0.052 eV from the valence-band top by a hydrogen-like model.", "At a charge of −1, it has 2 S at 2.48 Å and 2 Se at 2.56 Å, where Cd had 2 S at 2.57 Å and 2 Se at 2.64 Å.", "In HSE06 some of the charge is in a band at a charge of 0, so that state is left out.", "These further numbers aren't settled. A state at a charge of 0 isn't counted, since some of the charge is in a band. If it is counted, then by HSE06's own states, at 0 and −1, (0/−1) lies 0.16 eV above the valence-band top. The energy of so spread a hole depends on the cell. At its one k-point, the perfect crystal's highest filled level lies 0.14 eV below the valence-band top, and the hole gains up to 0.13 eV by exchange with itself."], "on_the_method": {"known_error": "Only two deep acceptors' levels were checked, which were 0.06 and 0.13 eV deeper than measured."}}, "run_times": {"this_property": ["Our DFT code, r²SCAN single point (8 atoms, 4×4×4 k-mesh): 10 s on 4 vCPUs (Intel Xeon).", "Our DFT code, HSE06 single point with band energies (8 atoms, 5×5×5 k-mesh, bands at 2 k-points): 1.7 min on 16 vCPUs (Intel Xeon).", "Our DFT code, r²SCAN single point with band energies (8 atoms, 5×5×5 k-mesh, bands at 4 k-points): 13 s on 4 vCPUs (Intel Xeon).", "Our DFT code, r²SCAN DFPT permittivity and Born charges with their ground state (8 atoms, 4×4×4 k-mesh): 14 min on 4 vCPUs (Intel Xeon).", "Our DFT code, r²SCAN DFPT Γ-point phonons with their ground state (8 atoms, 4×4×4 k-mesh): 67 s on 16 vCPUs (Intel Xeon).", "pydefect, finite-size charge corrections, 8 runs: 1 to 2 s each on 4 vCPUs, summing to 15 s.", "Its runs, timed or not, include those on the perfect crystal, and the semilocal search for the defect's structures."]}}